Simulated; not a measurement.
{"formula": "In3AlP4", "space_group": "P-43m", "property": "Seebeck coefficient against doping and temperature", "of": {"carriers": "holes"}, "method": {"name": "Boltzmann equation at a constant relaxation time, on HSE06's bands with spin–orbit coupling, as our own script fitted them to its levels and r²SCAN's", "program": "The DFT code and BoltzTraP2 26.3.1"}, "notes": ["BoltzTraP2 interpolated the bands from 121 k-points that symmetry leaves distinct, and misses further points near the edges by about 2 meV.", "Each mass is that of one parabolic band with as many holes and the same conductivity or Seebeck coefficient.", "While one sign of carrier conducts, the coefficient depends on how the relaxation time changes with energy, and not on its length. The second set of values has scattering in proportion to the density of states, which in doped crystals missed measurements by more, nearly always falling short, and sometimes had the wrong sign.", "Doping only moves the Fermi level in the static crystal's bands, which is crude at 10²¹ per cm³. Phonon drag and polarons are left out, and whether the crystal can be so doped or so heated isn't calculated.", "The remaining notes are on the crystal's structure and ground state.", "The gap in r²SCAN is typically 20 to 30% too narrow, by our tests."], "caution": "Some of these results are doubtful; see the notes after them.", "structure": {"cell": {"a": 5.793}, "sites": [["In", "3c", 0, 0.5, 0.5], ["Al", "1a", 0, 0, 0], ["P", "4e", 0.2386, 0.2386, 0.2386]], "relaxed_in": "r²SCAN", "starting_structure": "a calculated one from the Alexandria database"}, "values": {"net_doping_per_cm3": [1e+18, 1e+19, 1e+20, 1e+21], "seebeck_coefficient_microvolt_per_K": {"300 K": [552, 357, 179, 54], "600 K": [658, 460, 268, 101], "900 K": [713, 515, 319, 139]}, "seebeck_coefficient_with_scattering_by_density_of_states_microvolt_per_K": {"300 K": [474, 281, 122, 36], "600 K": [591, 394, 210, 68], "900 K": [653, 455, 262, 96]}, "conductivity_over_relaxation_time_1e18_per_ohm_m_s": {"300 K": [0.042, 0.42, 4.3, 46], "600 K": [0.044, 0.44, 4.4, 45], "900 K": [0.044, 0.44, 4.4, 44]}, "fermi_level_below_the_valence_band_top_eV": {"300 K": [-0.09, -0.03, 0.04, 0.22], "600 K": [-0.25, -0.13, 0.0, 0.21], "900 K": [-0.43, -0.25, -0.06, 0.19]}, "conductivity_mass_in_electron_masses": {"300 K": [0.67, 0.67, 0.66, 0.61], "600 K": [0.65, 0.65, 0.64, 0.62], "900 K": [0.64, 0.64, 0.64, 0.64]}, "seebeck_mass_in_electron_masses": {"300 K": [1.6, 1.6, 1.7, 1.8], "600 K": [1.8, 1.8, 1.8, 1.8], "900 K": [1.8, 1.8, 1.8, 1.8]}, "highest_power_factor_over_relaxation_time_1e10_W_per_m_K2_s": {"300 K": 17, "600 K": 48, "900 K": 85}, "doping_at_that_power_factor_per_cm3": {"300 K": 4e+20, "600 K": 6e+20, "900 K": 1e+21}, "seebeck_coefficient_at_that_power_factor_microvolt_per_K": {"300 K": 98, "600 K": 133, "900 K": 139}, "with_a_coefficient_of_at_least_100_microvolt_per_K": {"highest_power_factor_over_relaxation_time_1e10_W_per_m_K2_s": {"300 K": 17}, "doping_at_that_power_factor_per_cm3": {"300 K": 4e+20}, "seebeck_coefficient_at_that_power_factor_microvolt_per_K": {"300 K": 102}}, "gap_of_these_bands_eV": 1.98}, "ground_state": {"method": "r²SCAN", "program": "dft", "energy_above_hull_meV_per_atom": 9, "magnetic_order": "none"}, "notes_on_the_results": {"notes": ["The bands are r²SCAN's, corrected by a fit to HSE06's own levels at 52 k-points. Near the edges the fit misses a point that is left out of it by about 2 meV, on average.", "The bands have a gap of 1.98 eV, against a gap of 1.66 eV in r²SCAN with spin–orbit coupling.", "Within 0.3 eV of their top, the valence bands have maxima at Γ (one valley, shared by 2 bands) and at Γ (one valley, 0.11 eV lower).", "The highest power factor is sought among the dopings of 10¹⁷ to 10²¹ per cm³ that give the coefficient the carriers' own sign, and leave the Fermi level within 0.5 eV of the gap. At 900 K it is still rising at one of those limits. At 300 K its coefficient is under 100 μV/K in size, so the carriers' own conduction of heat would leave a poor thermoelectric."], "on_the_method": {"known_error": "In our only tests with gaps over 1 eV in r²SCAN, on three oxides and TiCoSb, whose gaps reach 2.2 eV, it fell short of all 14 measured coefficients, typically by a third."}}, "run_times": {"this_property": ["r²SCAN+SOC single point with band energies, 3 runs (8 atoms, 54 k-points): from 13 s (bands at 2 k-points) to 22 s (bands at 19 k-points) on 4 vCPUs (AMD EPYC), summing to 48 s.", "r²SCAN+SOC single point with band energies, 2 runs (8 atoms, 54 k-points): 13 s (bands at 59 k-points) and 16 s (bands at 77 k-points) on 16 vCPUs (AMD EPYC).", "Gaussian-process model of a hybrid's correction to the bands, 3 runs: 1 to 2 s each on 4 vCPUs (AMD EPYC), summing to 5 s.", "HSE06+SOC single point with band energies, 2 runs (8 atoms, 32 k-points, light settings): 2.5 min (bands at 20 k-points) and 2.8 min (bands at 26 k-points) on 16 vCPUs (AMD EPYC).", "BoltzTraP2, band interpolation and Boltzmann transport (8 atoms, 22 bands, 121 irreducible k-points): 13 s on 4 vCPUs (AMD EPYC).", "BoltzTraP2, band interpolation and search for valleys (8 atoms, 22 bands, 121 irreducible k-points): 10 s on 4 vCPUs (AMD EPYC).", "Together these used 98 vCPU-minutes."]}}